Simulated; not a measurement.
{"formula": "Sr2Pd4Zn5", "space_group": "Fmmm", "property": "plasma frequency and Fermi velocity", "method": {"name": "r²SCAN", "program": "The DFT code and BoltzTraP2 26.3.1", "known_error": "In our tests on 28 metals, its plasma frequencies missed the measured ones by 13% in the median and were mostly too high, most of all in the magnets Fe and FeSn, at 1.7 and 2.6 times the measured."}, "notes": ["BoltzTraP2 interpolated the bands from 3449 irreducible k-points. The sums over the Fermi surface are at 300 K, without spin–orbit coupling. The plasma frequency is Drude's, unscreened. All electrons are taken to have one mean free path λ, which isn't calculated. Correlations that make electrons heavier are left out."], "structure": {"cell": {"a": 5.514, "b": 9.791, "c": 15.89}, "sites": [["Sr", "8i", 0, 0, 0.3549], ["Pd", "16m", 0, 0.163, 0.1252], ["Zn", "4a", 0, 0, 0], ["Zn", "8e", 0.25, 0.25, 0], ["Zn", "8f", 0.25, 0.25, 0.25]], "relaxed_in": "r²SCAN", "starting_structure": "a calculated one from the Alexandria database"}, "values": {"plasma_frequency_eV": 3.79, "rms_fermi_velocity_1e5_m_per_s": 5.93, "resistivity_times_mean_free_path_1e-16_ohm_m2": 22.0, "lowest_plasma_frequency_eV": 2.7, "highest_plasma_frequency_eV": 5.2, "resistivity_times_mean_free_path_along_best_axis_1e-16_ohm_m2": 13.1, "resistivity_times_mean_free_path_along_worst_axis_1e-16_ohm_m2": 37.1}, "ground_state": {"method": "r²SCAN", "program": "dft", "energy_above_hull_meV_per_atom": 26, "magnetic_order": "none"}, "notes_on_the_results": {"notes": ["The plasma frequency is 5.20 eV along c, 2.98 along b and 2.70 along a, with a root mean square of 3.79. On their own k-mesh, these sums have 0.31 states per eV and atom at the Fermi level.", "The resistivity times λ is 13.1 × 10⁻¹⁶ Ω m² along c, 29.9 along b and 37.1 along a, with a harmonic mean of 22.0."]}, "run_times": {"this_property": ["r²SCAN single point with band energies, 11 runs (11 atoms, 240 k-points): from 9 s (bands at 176 k-points) to 44 s (bands at 1,149 k-points) on 16 vCPUs (AMD EPYC), summing to 4.5 min.", "BoltzTraP2, band interpolation and Boltzmann transport, 4 runs (11 atoms, 7 bands): from 8 s (70 irreducible k-points) to 19 s (1,144 irreducible k-points) on 4 vCPUs (AMD EPYC), summing to 48 s.", "BoltzTraP2, band interpolation and Boltzmann transport (11 atoms, 7 bands, 3,449 irreducible k-points): 39 s on 32 vCPUs (Intel Xeon).", "Together these used 95 vCPU-minutes."]}}